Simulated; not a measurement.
{"formula": "AuSb2S2", "space_group": "P2_1/m", "property": "Mössbauer parameters", "of": {"nucleus": "197Au"}, "method": {"name": "r²SCAN+rVV10", "program": "dft", "known_error": "Those of linear gold(I) were 11 to 38% too small, and those of square-planar gold(III) up to 1.9 mm/s off, most of all where the measured one is near zero."}, "notes": ["Spin–orbit coupling is left out, which can move the gradients at and beside Au and Sb. In our tests it moved some heavy elements' by next to nothing, and Bi's in Bi₂Se₃ by over half.", "The line was fitted to shifts from −1.47 to +2.45 mm/s, so one outside that range may be further off."], "structure": {"cell": {"a": 5.853, "b": 3.929, "c": 11.334, "beta": 88.09}, "sites": [["Au", "2e", 0.0506, 0.25, 0.0742], ["Sb", "2e", 0.6516, 0.25, 0.3732], ["Sb", "2e", 0.892, 0.25, 0.7755], ["S", "2e", 0.2615, 0.25, 0.4603], ["S", "2e", 0.472, 0.25, 0.7822]], "relaxed_in": "r²SCAN+rVV10", "starting_structure": "a calculated one from the Alexandria database"}, "values": {"sites": {"Au": {"isomer_shift_mm_per_s": null, "quadrupole_splitting_mm_per_s": 3.15, "Vzz_1e21_V_per_m2": 29.6, "asymmetry": 0.1, "Vzz_axis": "at 87° to its shortest bond (to Sb)"}}}, "ground_state": {"method": "r²SCAN+rVV10", "program": "dft", "energy_above_hull_meV_per_atom": 112, "magnetic_order": "none"}, "notes_on_the_results": {"notes": ["The parameters are for atoms at rest. Velocities are for the γ ray of 77.3 keV. The splitting has the sign of eQVzz, for the ground level's tabulated quadrupole moment Q of +547 mb (Stone, IAEA, INDC(NDS)-0833, 2021).", "At Au the isomer shift comes out as +4.18 mm/s.", "By Löwdin's projections in the DFT code, Au's d orbitals hold 9.67 electrons, and dxy + dx²−y² − (dxz + dyz)/2 − dz² is −0.19, with z along the axis of Vzz. These counts move charge from anions to cations, so they compare only between sites with like neighbours, and to about 0.03 electron. A positive imbalance makes Vzz more positive, but uneven p orbitals, which aren't counted, often outweigh it.", "The isomer shift is against a source in Pt, from the density at the nucleus by a straight line that is fitted to the measured shifts of 12 sites. It misses those by nearly a fifth of their range, so the shift isn't given as a value."]}, "run_times": {"this_property": ["r²SCAN+rVV10 single point with electric field gradients (10 atoms, 1,500 k-points): 46 s on 16 vCPUs (Intel Xeon).", "r²SCAN+rVV10 single point with electric field gradients on a coarser k-mesh as a check (10 atoms, 704 k-points): 75 s on 4 vCPUs (Intel Xeon).", "r²SCAN+rVV10 single point (10 atoms, 324 k-points): 20 s on 16 vCPUs (AMD EPYC).", "Together these used 23 vCPU-minutes."]}}